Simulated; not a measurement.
{"property": "adsorption energy", "adsorbate": "SiF4", "adsorbate_name": "silicon tetrafluoride", "adsorbate_formula": "F4Si", "surface": "Ru(0001), with a full layer of H in fcc hollows", "series": ["Adsorption of the compounds SiX4 on Ru(0001), with a full layer of H in fcc hollows, changing the ligands", "Adsorption of the compounds MF4 on Ru(0001), with a full layer of H in fcc hollows, changing the central atom M", "Adsorption of SiF4 on Ru(0001), changing how the surface is ended"], "definition": "The energy of the slab with one adsorbate, less those of the relaxed clean slab and the free adsorbate, so that a negative one means binding. It has no zero-point, thermal or spin–orbit term.", "method": "Plane-wave PAW DFT, with a dipole correction and Gaussian smearing of 0.2 eV, extrapolated to none. r²SCAN+rVV10 relaxed the slabs at a cutoff of 570 eV with a shifted 2×2 mesh, and their energies are single points with a shifted 3×3 mesh. rev-vdW-DF2 and vdW-DF2 each relaxed the lowest structure and its references again, with no search of its own (so a looser form may be lower in it) and with the slab scaled to its own lattice, at 510 eV (570 for vdW-DF2). The free adsorbate is in a box, at Γ with 0.01 eV of smearing. The DFT code's cutoffs are the middle of a smooth edge, and its single points have its search for lower electronic states. The slab's runs have no spin.", "slab": "The slab was cut from the bulk crystal, with 4 atomic layers. The lowest 2 are held at the bulk's places. Its cell has 64 Ru and 16 H, and one adsorbate on one side, which is 0.99 per nm².", "search": "The learned potential PET-MAD with D3 and another learned potential proposed poses from 208 starts and 48 further moves. DFT took a few steps in 10 trials, and went on to relax 4. The search was for the whole molecule, and didn't look for its reactions, whose products may lie much lower. Starts were put in contact, so a barrier may lie between the gas and a structure here.", "known_errors": "This sort of face wasn't checked against measurements. On others r²SCAN+rVV10 mostly bound small adsorbates too strongly, with mean errors of 23% for atoms, radicals and CO on bare metals, 31% for other molecules there and 41% on bare conducting compounds. Against the RPA on its own structures, on Cu, Ru, Mo and TiN, r²SCAN+rVV10 bound molecules more strongly by 0.42 eV on average (44%, in 38 cases), and atoms and radicals by 0.45 eV (12%, in 17). rev-vdW-DF2 did so by 21% and 13%. In 70 random cases, two searches that were at least as thorough as this one differed by over 0.05 eV in five (by up to 1.2 eV, or about 50%), and in a sixth only one of them found a minimum with the molecule whole. So a lower structure is missed in a few per cent or more. In 25 cases, 1.3 to 2 times the area moved the energy by 0.02 eV on average (1%), and 0.19 at most. On ten metallic faces two more held layers moved CO's and O's energies by 0.06 eV on average (2%), and by 0.13 at most.", "adsorption_energy_eV": {"r²SCAN+rVV10": -0.28, "rev-vdW-DF2": -0.2, "vdW-DF2": -0.22}, "agreement": "The 3 functionals agree on the sign. They span 0.08 eV, or 29% of r²SCAN+rVV10's value.", "in_r²SCAN+rVV10": {"geometry": {"about": "A bond here is a distance within 0.4 Å of the sum of two covalent radii, or 0.3 Å with H.", "binding": "No atom of it is within bonding distance of the surface, and it has no ordinary hydrogen bond.", "pair_that_comes_nearest_to_a_bond_ang": {"adsorbate F to surface Ru": 3.57}, "height_of_its_lowest_F_over_the_outermost_Ru_ang": 3.57, "its_most_changed_bonds_free_and_adsorbed_ang": {"Si–F": [[1.559, 1.561], [1.559, 1.561], [1.559, 1.561], [1.559, 1.56]]}, "largest_move_in_the_slab_but_for_H_ang": {"Ru": 0.0}, "shortest_distance_to_its_periodic_images_ang": 8.23}, "parts_of_the_energy_eV": {"straining_the_slab": 0.0, "straining_the_adsorbate": 0.0, "joining_the_two_in_those_shapes": -0.28}, "rVV10's_term_within_the_whole_eV": -0.21, "bader_charges_e": {"net_on_the_adsorbate's_atoms": -0.03}, "dipole_of_the_free_adsorbate_debye": 0.0, "work_function_clean_and_covered_eV": [5.08, 5.05], "d_band_centre_of_the_clean_site_from_the_fermi_level_eV": {"Ru": -1.82}, "vibrations": {"about": "Harmonic and unscaled. The slab is fixed. Modes against the surface are rough, and those under 100 cm⁻¹ aren't listed.", "free_per_cm": [1028, 1026, 1025, 790, 381, 380, 380, 260, 259], "adsorbed_per_cm": [1024, 1016, 1016, 786, 377, 377, 373, 259, 259], "change_of_zero_point_energy_on_adsorption_eV": 0.01}, "other_relaxed_structures": [{"binding": "No atom of it is within bonding distance of the surface, and it has no ordinary hydrogen bond.", "energy_from_the_same_zero_eV": -0.25}], "structure": {"about": "In Å, from the slab's nearest atom, with z along the outward normal.", "cell_ang": [[10.788, 0.0, 0.0], [-5.394, 9.343, 0.0], [0.0, 0.0, 24.0]], "adsorbate": ["Si 1.35 -0.80 3.05", "F 1.35 -0.80 4.61", "F 0.08 -1.55 2.54", "F 1.34 0.67 2.54", "F 2.64 -1.53 2.54"], "nearest_atoms_of_the_slab": ["H 0.00 0.00 0.00", "H 1.35 -2.34 0.00", "H 2.71 0.00 0.00", "H -1.35 -2.34 0.00", "H 4.06 -2.34 0.00", "H 1.35 2.34 0.00", "Ru 2.70 -1.56 -1.03", "Ru 0.00 -1.56 -1.03", "Ru 1.35 0.78 -1.03", "H 0.01 -4.67 0.01"]}}, "as_the_other_functionals_relaxed_it": {"rev-vdW-DF2": {"lattice_longer_by_percent": 0.5, "distance_from_its_F_to_Ru_ang": 3.73}, "vdW-DF2": {"lattice_longer_by_percent": 3.6, "distance_from_its_F_to_Ru_ang": 3.74}}, "orbital_levels_from_the_vacuum_eV": {"about": "An empty level within 1.2 eV of the vacuum is left out.", "r²SCAN+rVV10": {"free_adsorbate": {"highest_filled": -11.15}}}, "runs_below": "They are those on the slab with its adsorbate, and any that ran out of memory. The references' had like inputs, and are left out with their warnings. The first steps were stopped after six on purpose, which the DFT code can call a failure.", "run_times": ["relaxations with a learned potential, and not DFT (85 atoms): 14 s on one shared H100.", "search for poses with the learned potential PET-MAD-S 1.6.0 and D3 (85 atoms): 642 s on 16 vCPUs (Intel Xeon).", "r²SCAN+rVV10 first steps from several poses in the DFT code, 3 runs (85 atoms): 546 to 690 s each on 8 vCPUs (AMD EPYC, Intel Xeon).", "r²SCAN+rVV10 relaxation, 3 runs (85 atoms): 95 to 139 s each on 8 vCPUs (Intel Xeon).", "r²SCAN+rVV10 forces at displaced structures, for vibrations, in the DFT code (85 atoms): 1,493 s on 8 vCPUs (AMD EPYC).", "r²SCAN+rVV10 single point, 4 runs (85 atoms): 341 to 689 s each on 8 vCPUs (AMD EPYC, Intel Xeon).", "rev-vdW-DF2 relaxation (85 atoms): 409 s on 8 vCPUs (Intel Xeon).", "rev-vdW-DF2 single point (85 atoms): 115 s on 8 vCPUs (Intel Xeon).", "vdW-DF2 relaxation (85 atoms): 213 s on 8 vCPUs (AMD EPYC).", "vdW-DF2 single point (85 atoms): 152 s on 8 vCPUs (Intel Xeon)."]}